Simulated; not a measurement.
{"material": "amorphous Ta₆₀Si₄₀", "nominal_atomic_percent": {"Si": 40, "Ta": 60}, "how_its_cells_were_made": "The learned potential PET-MAD-S 1.6 cooled 6 melts of about 100 atoms (starting temperature 2900 to 3500 K) at 31 to 38 K/ps, with its pressure corrected to DFT's, to 45% of their starting temperature, and then to 300 K in a few ps. VASP, in r²SCAN at one k-point, without spin, then relaxed each glass's atoms and volume at 0 K. So fast a quench leaves more disorder than a real glass has, and the composition may really crystallise or unmix.", "cells": 6, "density": {"method": "The volume that VASP's r²SCAN gave after the learned potential's quench.", "known_error": "Against 31 measured amorphous metals it was 3% high on average, and its root-mean-square error in a change was 9%.", "g_per_cm3": 12.2}, "resistivity": {"method": "Calculated by the Kubo–Greenwood formula, in r²SCAN without spin, by our plane-wave PAW DFT code, at 500 eV on a shifted 3×3×3 mesh. The formula's delta function is broadened to a half-width of 0.1 eV at 1/e of its height. The cells' conductivities are averaged over the axes and then over the cells. The structure is VASP's relaxed one, with no thermal motion, so the temperature enters only by the Fermi function. Spin–orbit coupling, localisation beyond the cell, and a real sample's impurities, voids and surfaces are left out.", "known_error": "It narrowly missed our bar on 93 measured amorphous metals with under 40% of Mn, Fe and Co. It was about 10% low on average, and the root-mean-square error of the logarithm was 26% (32% among films), against 53% for one constant. By a split made afterwards, the 71 that are based on transition metals give 21% against 28%, with 83% of clearly different pairs in the right order, where our bar is 85%. All ten that measure over 300 µΩ cm came out at 0.4 to 0.7 of that. Only one of the 93 held nitrogen, and none was a boride or phosphide of an early transition metal.", "numerical_tests": "In tests on other cells, a 4×4×4 mesh moved seven resistivities by −2 to +7%. In PBEsol, 200 atoms moved three glasses' by about 1%, and raised a better conductor's by 19%. Our own sum on VASP's matrix elements agreed within 3% in three cells, in r²SCAN and PBEsol.", "cautions": ["Some of these results are doubtful; see the notes after them."], "at_300_k_microohm_cm": 191.0, "its_standard_error_over_the_cells": 6.0, "by_cell_microohm_cm": {"1": 191.0, "2": 181.0, "3": 199.0, "4": 204.0, "5": 169.0, "6": 207.0}, "at_other_broadenings_microohm_cm": {"0.05 eV": 200.0, "0.2 eV": 187.0, "0.4 eV": 182.0}, "notes_on_the_results": {"cautions": ["In cells 3, 4 and 6, the program found no broadening at which the conductivity is level at 300 K.", "Among the checked alloys that were calculated at 100 to 200 µΩ cm, one constant did as well as this method (22%), so a small difference from another such alloy may not be real."]}}, "thermal_conductivity": {"method": "The electrons' part is from the same Kubo–Greenwood sums, in r²SCAN without spin, by our plane-wave PAW DFT code. The vibrations' part is by the harmonic theory of Allen and Feldman, in r²SCAN without spin, by our plane-wave PAW DFT code. That relaxed the atoms of cells 1 and 2 again, and found the force constants by perturbation theory, at 500 eV and Γ with the levels smeared by 0.2 eV. They were interpolated to 4×4×4 wavevectors, and the theory's delta function was given a standard deviation of 0.52 meV. The structure is frozen at every temperature. Anharmonicity and the long free paths of sound waves are left out.", "known_error": "It failed our check on 17 totals from laboratories, with a root-mean-square error of the logarithm of 44%, against 42% for a guess from one resistivity for all. Without one paper's three Fe–Sn films, whose values are indirect, those are 27 and 39%. By a split made afterwards, the seven non-magnetic ones, all bulk glasses of Zr or Pd, give 9 and 15%, but are too few to judge by. The electrons' part has the resistivity's error. In five non-magnetic glasses the vibrations' part was 0.4 to 0.8 of what the measured total leaves after the Wiedemann–Franz law. Only room temperature was compared.", "total_at_300_k_w_per_m_k": 4.23, "electrons_part_at_300_k_w_per_m_k": 3.8, "their_lorenz_number_v2_per_k2": 2.42e-08, "vibrations_part_at_300_k_w_per_m_k": 0.42, "total_by_temperature_w_per_m_k": {"100 K": 1.63, "150 K": 2.3, "200 K": 2.95, "250 K": 3.59, "300 K": 4.23, "400 K": 5.52, "500 K": 6.83, "600 K": 8.15}}, "thermopower": {"method": "The same Kubo–Greenwood sums, in r²SCAN without spin, by our plane-wave PAW DFT code.", "known_error": "It isn't converged in the mesh or the broadening, and halving or doubling that flipped its sign in about a third of 270 alloys. In three papers' nine glasses, eight of them based on Ca or Ga, its sign was right, and its root-mean-square error was 4 µV/K, against 6 for guessing zero. It didn't follow their changes with composition.", "at_300_k_microvolt_per_k": -1.8, "its_standard_error_over_the_cells": 3.0, "at_other_broadenings_microvolt_per_k": {"0.05 eV": 3.8, "0.2 eV": -3.3}}, "density_of_states": {"method": "Our sums over the same levels, in r²SCAN without spin, by our plane-wave PAW DFT code, each broadened by exp(−x²/s²) with s = 0.15 eV, and counting both spins.", "known_error": "It wasn't checked against measurements. A measured Sommerfeld coefficient is larger than the bare one, by the electrons' coupling to vibrations and spins.", "at_the_fermi_level_per_ev_and_atom": 0.47, "bare_sommerfeld_coefficient_mj_per_k2_and_mole_of_atoms": 1.1, "by_depth_below_the_fermi_level_per_ev_and_atom": {"0.5 eV": 0.54, "1 eV": 0.65, "1.5 eV": 0.78, "2 eV": 0.83, "2.5 eV": 0.79, "3 eV": 0.68, "3.5 eV": 0.68, "4 eV": 0.58, "4.5 eV": 0.49, "5 eV": 0.39, "5.5 eV": 0.36, "6 eV": 0.32, "6.5 eV": 0.28, "7 eV": 0.03, "7.5 eV": 0.13, "8 eV": 0.17}}, "thermodynamics": {"method": "Our harmonic sums over the modes of cells 1 and 2, in r²SCAN without spin, by our plane-wave PAW DFT code, at constant volume and with no part for electrons or spins.", "known_error": "They weren't checked against measurements. They leave out anharmonicity, expansion, the glass transition and the configurational entropy.", "heat_capacity_j_per_g_k": {"100 K": 0.115, "150 K": 0.149, "200 K": 0.169, "250 K": 0.18, "300 K": 0.188, "400 K": 0.196, "500 K": 0.2, "600 K": 0.203}, "vibrational_entropy_at_300_k_j_per_k_and_mole_of_atoms": 31.1, "zero_point_energy_mev_per_atom": 38.6}, "run_times": ["r²SCAN ground state and Kubo–Greenwood sums in our DFT code, 6 runs (100 atoms): 178 to 211 s each on 16 vCPUs (AMD EPYC).", "r²SCAN relaxation, perturbation theory and Allen–Feldman sums in our DFT code, 2 runs (100 atoms): 526 to 552 s each on 16 vCPUs (AMD EPYC)."]}